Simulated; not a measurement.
{"formula": "Hg2TeBr3", "space_group": "P2_1/c", "property": "band gap", "method": {"name": "HSE06, without phonons or spin–orbit coupling, but for the values that name the coupling", "program": "dft", "known_error": "In our tests on 150 semiconductors to which it gave 1 to 4 eV, HSE06 missed the measured gap by 0.3 eV on average, and was up to about 1 eV too narrow in ionic ones."}, "notes": ["HSE06's band edges were sought on its k-mesh, at points where the ground state's bands lie at or near their edges, and where its own levels pointed to a narrower gap. So a place that symmetry doesn't fix is usually taken from those bands, and is only rough.", "The change that spin–orbit coupling makes to the gap is from HSE06 made self-consistent with it.", "In our tests on 16 gaps under 4 eV, HSE06 with the coupling was 0.2 eV narrower than measured on average, and it can be 1 eV narrower in an ionic crystal.", "Coordinates of k are in the reciprocal axes of the conventional cell."], "caution": "The crystal's structure or ground state is in some doubt; see the notes after the results.", "structure": {"cell": {"a": 7.517, "b": 10.004, "c": 11.576, "beta": 122.09}, "sites": [["Hg", "4e", -0.0381, 0.1884, 0.0274], ["Hg", "4e", 0.4683, 0.065, 0.6542], ["Te", "4e", 0.0891, 0.0632, 0.6273], ["Br", "4e", 0.2356, 0.7438, 0.7632], ["Br", "4e", 0.2656, 0.021, 0.0142], ["Br", "4e", 0.3488, 0.1539, 0.3675]], "relaxed_in": "r²SCAN+rVV10", "starting_structure": "a calculated one from the Materials Project"}, "values": {"band_gap_eV": 2.68, "gap_type": "indirect", "valence_top_at": "zone-boundary point k = (0.5, 0, 0)", "conduction_bottom_at": "near k = (0.02, 0.19, −0.3)", "least_direct_gap_eV": 2.73, "least_direct_gap_at": "near k = (0, 0.18, 0.29)", "band_gap_with_spin_orbit_eV": 2.62, "least_direct_gap_with_spin_orbit_eV": 2.65}, "measured": ["Measured: band gap 2.03 eV (optical absorption edge)."], "ground_state": {"method": "r²SCAN+rVV10", "program": "dft", "energy_above_hull_meV_per_atom": 0, "band_gap_eV": 2.11, "band_gap_with_spin_orbit_eV": 2.06, "magnetic_order": "none"}, "notes_on_the_results": {"notes": ["The remaining notes are on the crystal's structure and ground state.", "The crystal's relaxation moved far from the starting structure."]}, "run_times": {"this_property": ["HSE06 single point with band energies (24 atoms, 12 k-points, bands at 9 k-points): 46 s on 32 vCPUs (AMD EPYC).", "HSE06 single point with band energies (24 atoms, 6 k-points, bands at 3 k-points): 33 s on 16 vCPUs (AMD EPYC).", "HSE06+SOC single point with band energies (24 atoms, 6 k-points, bands at 3 k-points): 3.9 min on 32 vCPUs (AMD EPYC).", "Together these used 2.6 vCPU-hours."]}}